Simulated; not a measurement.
{"formula": "Rh4Ir5", "space_group": "I4/mmm", "property": "optical response and colour of a metal", "method": {"name": "r²SCAN", "program": "dft", "known_error": "In our tests on 21 metals, its reflectance near 633 nm missed the measured one by 4 percentage points in the median, but by 19 to 28 in copper, TiN and AuAl₂, and in an earlier test by 38 in VN."}, "notes": ["The spectrum is that of independent particles, without local fields or spin–orbit coupling. The free electrons' damping isn't calculated, but taken as 0.1 eV. The transitions between bands are smeared by 0.1 eV, and their lifetimes, which would smooth peaks and dips, are left out.", "A reflectance is a flat surface's at normal incidence, and the colour is that of its mirror reflection in daylight. They and ε are means over polarisations. The film is free-standing and has that mean ε, and the sunlight is AM1.5G. The sphere is far smaller than the wavelength, and a value for a range is a mean over photon energy.", "The lowest plasmon is taken as the first energy at which ε₁ rises through zero with an ε₂ under 2, or under 5 if that zero is sharp."], "structure": {"cell": {"a": 8.108, "c": 3.826}, "sites": [["Rh", "8h", 0.3338, 0.3338, 0], ["Ir", "2a", 0, 0, 0], ["Ir", "8i", 0.335, 0, 0]], "relaxed_in": "r²SCAN", "starting_structure": "a calculated one from the Open Quantum Materials Database"}, "values": {"unscreened_plasma_energy_of_free_electrons_eV": 7.7, "least_unscreened_plasma_energy_over_polarisations_eV": 7.55, "polarisation_of_plasmon_and_onset": "none, as they are those of the mean ε", "lowest_plasmon_eV": null, "interband_onset_eV": null, "reflectance_percent": {"450 nm": 77, "550 nm": 79, "633 nm": 78, "650 nm": 78}, "permittivity_at_633_nm": {"ε1": -31, "ε2": 40}, "interband_ε2": {"0.5 eV": 203, "0.75 eV": 85, "1 eV": 58, "1.25 eV": 48, "1.5 eV": 44, "2 eV": 38, "3 eV": 16, "5 eV": 4.1}, "plasmonic_quality_−ε1/ε2_at_633_nm": 0.76, "colour_CIELAB": {"L*": 91, "a*": -1, "b*": 1, "C*": 1}, "sunlight_absorbed_by_an_opaque_piece_percent": 18, "daylight_through_a_10_nm_film_percent": 8, "width_of_hyperbolic_range_eV": 0.0, "absorption_of_a_small_sphere_in_water_um2_per_um3": {"400 to 700 nm": 6.4, "700 to 1350 nm": 1.7}, "mean_interband_ε2_from_800_to_2500_nm": 74}, "ground_state": {"method": "r²SCAN", "program": "dft", "energy_above_hull_meV_per_atom": 0, "magnetic_order": "none"}, "notes_on_the_results": {"notes": ["The free electrons' plasma energy is 7.70 eV (7.8 across c and 7.6 along c). The mean ε₁ first rises through zero at 8.74 eV, but with an ε₂ of 2.4 that is too damped to count as a plasmon. With such a loss a zero counts only if its width is under a fifth of its energy, and this one's width is 3.24 eV. The mean ε has no plasmon up to 24 eV.", "The mean ε₂ of the transitions between bands is already over 1 at 0.3 eV, the lowest energy that is looked at, so no onset is given.", "The absorption of a small sphere of it in water has no strong, clear peak between 0.5 and 5 eV, but rises to 56 μm² per μm³ by 5 eV. The sphere's plasmon needs ε₁ near −3.5 and a small ε₂."]}, "run_times": {"this_property": ["r²SCAN single point with independent-particle optics (9 atoms, 648 k-points, 166 bands, k·p interpolation between the k-points): 3.6 min on 4 vCPUs (AMD EPYC)."]}}